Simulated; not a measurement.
{"formula": "NaAg(BF4)2", "space_group": "R-3", "property": "Bader charges", "method": {"name": "r²SCAN, with Bader's analysis of the density", "program": "our DFT code", "known_error": "In our tests on over 100 crystals, our DFT code's and VASP's mean charges of an element differed by 0.01 e in the median, and by about 0.3 e at most, in perchlorates, where our DFT code's match a calculation with all the electrons."}, "notes": ["A Bader charge is not an oxidation state: in a salt it's usually smaller, and in an alloy it also counts how the atoms share the space.", "Our own script averages the atoms' charges, and gives any maximum of the density on a bond between two like atoms of a non-metal or metalloid to those atoms.", "The remaining notes are on the crystal's structure and ground state.", "r²SCAN puts Cu's and Ag's filled d levels too high, so such a compound's gap is typically 1 to 2 eV too narrow, and can close."], "values": {"mean_charges_e": {"Na": 0.93, "Ag": 0.87, "B": 2.52, "F": -0.85}, "mean_basin_volumes_Å3": {"Na": 8.5, "Ag": 19.6, "B": 1.0, "F": 13.3}}, "structure": {"cell": {"a": 5.031, "c": 18.737}, "sites": [["Na", "3a", 0, 0, 0], ["Ag", "3b", 0, 0, 0.5], ["B", "6c", 0, 0, 0.264], ["F", "6c", 0, 0, 0.3385], ["F", "18f", 0.0358, 0.4655, 0.4276]], "relaxed_in": "r²SCAN", "starting_structure": "a calculated one from the Alexandria database"}, "ground_state": {"method": "r²SCAN", "program": "our DFT code", "energy_above_hull_meV_per_atom": 22, "magnetic_order": "none"}, "run_times": {"this_property": ["Our DFT code, r²SCAN single point with Bader charges (12 atoms, 320 k-points): 24 s on 4 vCPUs (Intel Xeon)."]}}